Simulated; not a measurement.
{"material": "PtTe on ZnO(0001)", "family": "contacts to zinc oxide and gallium oxide", "design": {"semiconductor": "ZnO", "face": "(0001)", "contact": "PtTe"}, "name": "PtTe on ZnO(0001)", "semiconductor": "ZnO", "semiconductor_face": "(0001)", "contact": "PtTe", "contact_structure": "relaxed from COD 8104022", "contact_space_group": "R-3m", "spin": "none, so any magnetic order is left out", "terminating_element": null, "segregated_element": null, "method": "Periodic cells of alternating semiconductor and contact, each with two interfaces and its own orientation of the contact, which takes the strain. The learned potential PET-MAD chose each cell's endings and arrangement. Our DFT code then relaxed all but the semiconductor's middle in r²SCAN (PAW, 480 eV). A barrier joins r²SCAN's Fermi level to the bulk's HSE06 band edges through the electrostatic potential in that middle, with spin–orbit coupling in the valence edge. It is the named face's, and the interface energy is the mean of that face's and the opposite one's. The interface energy is against the bulk semiconductor and the strained contact, whose strain energy is the learned potential's, at the chemical potentials given, which are in the middle of any range that is left free, and against the pure element for any added atoms. That with no reservoir has each cell at the potentials that favour it least, of those that the two crystals allow. A relaxation has settled once its forces are under 0.12 eV/Å and the next step promises under 0.03 eV, or once they are under 0.35 eV/Å and two steps have gained under 0.03 eV.", "check_against_measurements": {"summary": "This method failed its comparison with measurements on such contacts. Against published electron barriers of 28 contacts on ZnO and β-Ga₂O₃, it was 0.57 eV off (root mean square), and 0.28 eV too low on average. The difference between two contacts was 0.75 eV off, which is worse than the 0.25 eV of predicting none, as it makes barriers vary with the metal far more than measured ones do. Compounds and interface energies are unchecked. That comparison came before the search was made to favour stoichiometric faces, and a rerun of most of its cases was still worse than predicting none. The calculated gaps of ZnO and β-Ga₂O₃ are only 2.50 and 4.19 eV, against a measured 3.35 (as quoted in Allen's thesis, University of Canterbury, 2008) and 4.88 (as quoted by Mock et al., Physical Review B 96, 245205, 2017), so hole barriers are probably too low. So these values are this method's, and aren't known to be a real contact's.", "properties": {}}, "notes": ["with one cell, the barrier is that of the arrangement found, and another search could give a different one", "on this polar face the barrier is rough, as the potential's slope in the semiconductor's middle is followed in a straight line to the face", "every interface is clean and at 0 K; the search lets the outer 3 to 4 Å of each crystal mix, which for a reactive metal can take up most or all of the contact, as that may be only 11 Å thick", "the search is short and can miss the lowest arrangement, and the barriers have no image lowering or band bending", "the k-mesh is shifted to leave out the zone's centre, so states at a band's very edge aren't sampled; a negative barrier means that the Fermi level lies in the band, and its size is rough", "VASP supplied the band edges' small steps from the k-mesh to the true extrema, and the spin–orbit shift", "in choosing the cells, any more or less O than a stoichiometric face has was priced at whichever end of the semiconductor's range of chemical potentials favours it least", "the search could add or remove outer atoms, so the element that meets the contact needn't be the one that usually ends this face"], "caution": "Some of these results are doubtful; see the notes after them.", "electron_barrier_eV": -0.77, "hole_barrier_eV": 3.27, "hse06_band_gap_eV": 2.5, "interface_energy_J_per_m2": 1.11, "interface_energy_with_no_reservoir_J_per_m2": 1.11, "values_are": "means over the cells", "cells_without_a_result": 0, "barrier_standard_error_eV": 0.27, "barrier_standard_error_is": "from the 0.27 eV by which such a contact's cells usually scatter", "chemical_potentials_against_the_elements_eV": {"Zn": -1.64, "O": -1.64, "Pt": -0.38, "Te": -0.38}, "cells": [{"contact_face": "(0001)", "contact_strains_percent": [-6.0, -6.0], "area_angstrom2": 36.3, "formula": "O36Pt12Te12Zn36", "electron_barrier_eV": -0.77, "hole_barrier_eV": 3.27, "interface_energy_J_per_m2": 1.11, "rough_electron_barrier_at_the_opposite_face_eV": 1.63, "k_mesh": [6, 6, 1], "largest_force_eV_per_angstrom": 0.07, "relaxation_settled": true, "thickest_mixed_layer_angstrom": 0.0, "contact_atoms": 24, "contact_atoms_over_3.6_angstrom_from_the_semiconductors": 18, "structure_from_the_learned_potential": {"lattice_angstrom": [[6.478, 0.0, 0.0], [-3.239, 5.61, 0.0], [0.336, -1.737, 38.569]], "species": ["Pt", "Pt", "Pt", "Pt", "Pt", "Pt", "Te", "Te", "Te", "O", "O", "O", "O", "Zn", "Zn", "Zn", "Zn", "O", "O", "O", "O", "Zn", "Zn", "Zn", "Zn", "O", "O", "O", "O", "Zn", "Zn", "Zn", "Zn", "O", "O", "O", "O", "Zn", "Zn", "Zn", "Zn", "O", "O", "O", "O", "Zn", "Zn", "Zn", "Zn", "O", "O", "O", "O", "Zn", "Zn", "Zn", "Zn", "O", "O", "O", "O", "Zn", "Zn", "Zn", "Zn", "O", "O", "O", "O", "Zn", "Zn", "Zn", "Zn", "Zn", "O", "O", "O", "O", "Zn", "Zn", "Zn", "Te", "Te", "Te", "Pt", "Pt", "Pt", "Pt", "Pt", "Pt", "Te", "Te", "Te", "Te", "Te", "Te"], "cartesian_positions_angstrom": [[3.944, 1.71, -16.137], [0.714, 3.573, -16.123], [-2.57, 5.47, -16.08], [-1.471, 3.557, -14.545], [1.791, 1.744, -14.501], [1.754, 5.455, -14.479], [-0.401, 5.452, -13.033], [-0.379, 1.73, -13.099], [2.879, 3.597, -13.069], [3.255, 5.625, -10.645], [4.865, 2.799, -10.641], [1.61, 2.822, -10.65], [0.004, 5.625, -10.81], [0.009, 1.876, -10.084], [-1.651, 4.649, -10.116], [1.656, 4.682, -10.124], [3.235, 1.916, -10.12], [0.005, 1.877, -8.073], [-1.607, 4.683, -8.114], [1.61, 4.692, -8.12], [3.237, 1.864, -8.116], [1.624, 2.818, -7.524], [-0.001, 5.616, -7.497], [4.856, 2.808, -7.524], [3.242, 5.612, -7.525], [0.001, 0.001, -5.525], [4.856, 2.809, -5.524], [0.0, 5.614, -5.512], [1.623, 2.812, -5.524], [1.623, 4.678, -4.917], [3.239, 1.876, -4.917], [-1.622, 4.675, -4.918], [0.001, 1.873, -4.926], [1.619, 4.675, -2.929], [3.239, 1.87, -2.929], [-1.619, 4.675, -2.929], [0.0, 1.87, -2.929], [0.0, 0.0, -2.296], [4.858, 2.805, -2.296], [0.0, 5.61, -2.296], [1.619, 2.805, -2.296], [0.0, 0.0, -0.316], [4.858, 2.805, -0.316], [0.0, 5.61, -0.316], [1.619, 2.805, -0.316], [1.619, 4.675, 0.316], [3.239, 1.87, 0.316], [-1.619, 4.675, 0.316], [0.0, 1.87, 0.316], [1.619, 4.675, 2.296], [3.239, 1.87, 2.296], [-1.619, 4.675, 2.296], [0.0, 1.87, 2.296], [0.0, 0.0, 2.929], [4.858, 2.805, 2.929], [0.0, 5.61, 2.929], [1.619, 2.805, 2.929], [-0.001, -0.001, 4.923], [4.853, 2.807, 4.933], [0.004, 5.612, 4.933], [1.619, 2.798, 4.933], [1.624, 4.67, 5.505], [3.238, 1.868, 5.524], [-1.621, 4.68, 5.506], [-0.006, 1.864, 5.505], [1.637, 4.66, 7.516], [-0.02, 1.858, 7.516], [-1.618, 4.695, 7.516], [3.24, 1.868, 7.547], [-1.613, 2.83, 8.071], [0.02, 5.588, 8.072], [1.592, 2.793, 8.072], [6.476, -0.003, 8.119], [3.238, 1.868, 10.482], [1.566, 2.756, 10.098], [-1.633, 2.872, 10.098], [0.062, 5.585, 10.101], [6.471, -0.002, 10.138], [-1.601, 4.727, 10.753], [-0.061, 1.862, 10.759], [1.648, 4.622, 10.756], [2.099, 3.779, 13.348], [-1.063, 1.834, 13.339], [-1.163, 5.549, 13.351], [3.198, 1.852, 14.781], [-0.046, 3.719, 14.821], [-0.044, -0.018, 14.834], [4.261, -0.006, 16.368], [4.267, 3.706, 16.37], [1.054, 1.854, 16.369], [2.107, 3.742, 17.824], [2.103, -0.031, 17.825], [-1.104, 1.848, 17.818], [-0.038, -0.024, 20.999], [3.205, 1.86, 21.014], [-0.063, 3.71, 21.06]]}, "structure_relaxed_in_r2scan": {"lattice_angstrom": [[6.478, 0.0, 0.0], [-3.239, 5.61, 0.0], [0.29, -1.699, 38.541]], "species": ["Pt", "Pt", "Pt", "Pt", "Pt", "Pt", "Te", "Te", "Te", "O", "O", "O", "O", "Zn", "Zn", "Zn", "Zn", "O", "O", "O", "O", "Zn", "Zn", "Zn", "Zn", "O", "O", "O", "O", "Zn", "Zn", "Zn", "Zn", "O", "O", "O", "O", "Zn", "Zn", "Zn", "Zn", "O", "O", "O", "O", "Zn", "Zn", "Zn", "Zn", "O", "O", "O", "O", "Zn", "Zn", "Zn", "Zn", "O", "O", "O", "O", "Zn", "Zn", "Zn", "Zn", "O", "O", "O", "O", "Zn", "Zn", "Zn", "Zn", "Zn", "O", "O", "O", "O", "Zn", "Zn", "Zn", "Te", "Te", "Te", "Pt", "Pt", "Pt", "Pt", "Pt", "Pt", "Te", "Te", "Te", "Te", "Te", "Te"], "cartesian_positions_angstrom": [[4.04, 1.732, -16.118], [0.794, 3.577, -16.09], [-2.471, 5.483, -16.07], [-1.427, 3.516, -14.478], [1.857, 1.708, -14.438], [1.843, 5.41, -14.431], [-0.322, 5.411, -13.049], [-0.313, 1.682, -13.089], [2.932, 3.556, -13.038], [3.214, 5.662, -10.65], [4.835, 2.798, -10.632], [1.582, 2.84, -10.651], [-0.064, 5.614, -10.949], [-0.017, 1.908, -10.05], [-1.722, 4.645, -10.118], [1.631, 4.697, -10.134], [3.2, 1.927, -10.129], [-0.012, 1.888, -8.056], [-1.629, 4.692, -8.129], [1.585, 4.705, -8.14], [3.215, 1.859, -8.136], [1.614, 2.83, -7.524], [-0.023, 5.618, -7.491], [4.83, 2.814, -7.526], [3.22, 5.62, -7.522], [-0.01, 0.004, -5.524], [4.844, 2.813, -5.527], [-0.011, 5.616, -5.509], [1.616, 2.817, -5.526], [1.613, 4.682, -4.915], [3.228, 1.88, -4.916], [-1.634, 4.678, -4.917], [-0.008, 1.879, -4.93], [1.619, 4.675, -2.929], [3.239, 1.87, -2.929], [-1.619, 4.675, -2.929], [0.0, 1.87, -2.929], [0.0, 0.0, -2.296], [4.858, 2.805, -2.296], [0.0, 5.61, -2.296], [1.619, 2.805, -2.296], [0.0, 0.0, -0.316], [4.858, 2.805, -0.316], [0.0, 5.61, -0.316], [1.619, 2.805, -0.316], [1.619, 4.675, 0.316], [3.239, 1.87, 0.316], [-1.619, 4.675, 0.316], [0.0, 1.87, 0.316], [1.619, 4.675, 2.296], [3.239, 1.87, 2.296], [-1.619, 4.675, 2.296], [0.0, 1.87, 2.296], [0.0, 0.0, 2.929], [4.858, 2.805, 2.929], [0.0, 5.61, 2.929], [1.619, 2.805, 2.929], [-0.004, -0.003, 4.912], [4.849, 2.806, 4.921], [0.002, 5.61, 4.921], [1.616, 2.795, 4.921], [1.621, 4.668, 5.512], [3.235, 1.867, 5.535], [-1.623, 4.679, 5.514], [-0.011, 1.865, 5.514], [1.632, 4.651, 7.504], [-0.027, 1.855, 7.506], [-1.62, 4.689, 7.506], [3.235, 1.862, 7.541], [-1.618, 2.827, 8.105], [0.02, 5.58, 8.101], [1.586, 2.786, 8.101], [6.472, -0.008, 8.138], [3.229, 1.853, 10.509], [1.558, 2.736, 10.108], [-1.647, 2.865, 10.115], [0.065, 5.573, 10.108], [6.466, -0.013, 10.132], [-1.608, 4.722, 10.789], [-0.07, 1.848, 10.794], [1.649, 4.611, 10.796], [2.09, 3.795, 13.376], [-1.032, 1.841, 13.378], [-1.157, 5.551, 13.357], [3.213, 1.86, 14.756], [-0.037, 3.746, 14.846], [-0.021, -0.008, 14.858], [4.255, -0.01, 16.416], [4.251, 3.661, 16.414], [1.061, 1.84, 16.403], [2.094, 3.734, 17.832], [2.092, -0.056, 17.81], [-1.085, 1.83, 17.834], [0.002, 0.02, 21.016], [3.237, 1.905, 21.04], [-0.013, 3.756, 21.068]]}}], "notes_on_the_results": {"notes": ["at electron barriers under 0.37 eV the Fermi level is inside r²SCAN's own conduction band, whose electrons may hold the barrier up"]}, "run_times": ["structure search with the learned potential PET-MAD (96 atoms): 367 s on 16 vCPUs (Intel Xeon).", "r²SCAN relaxation in our DFT code (96 atoms): 90 s on 16 vCPUs (Intel Xeon).", "r²SCAN single point in our DFT code (96 atoms): 584 s on 16 vCPUs (Intel Xeon)."]}